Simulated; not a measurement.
{"formula": "Y6AlTe5", "space_group": "C2/m", "property": "Bader charges", "method": {"name": "r²SCAN+rVV10, with Bader's analysis of the density", "program": "our DFT code", "known_error": "In our tests on over 100 crystals, our DFT code's and VASP's mean charges of an element differed by 0.01 e in the median, and by about 0.3 e at most, in perchlorates, where our DFT code's match a calculation with all the electrons."}, "notes": ["A Bader charge is not an oxidation state: in a salt it's usually smaller, and in an alloy it also counts how the atoms share the space.", "Our own script averages the atoms' charges, and gives any maximum of the density on a bond between two like atoms of a non-metal or metalloid to those atoms.", "Electrons between the atoms, as in an electride, count as an atom's unless the density has a maximum there.", "The values leave out spin–orbit coupling."], "structure": {"cell": {"a": 7.528, "b": 12.995, "c": 7.525, "beta": 109.33}, "sites": [["Y", "4i", 0.2311, 0, 0.7598], ["Y", "8j", 0.2342, 0.1567, 0.2351], ["Al", "2a", 0, 0, 0], ["Te", "2d", 0, 0.5, 0.5], ["Te", "4g", 0, 0.3352, 0], ["Te", "4h", 0, 0.1744, 0.5]], "relaxed_in": "r²SCAN+rVV10", "starting_structure": "a calculated one from the Alexandria database"}, "values": {"mean_charges_e": {"Y": 1.61, "Al": -2.12, "Te": -1.51}, "mean_basin_volumes_Å3": {"Y": 17.6, "Al": 37.0, "Te": 40.9}}, "ground_state": {"method": "r²SCAN+rVV10", "program": "our DFT code", "energy_above_hull_meV_per_atom": 0, "magnetic_order": "none"}, "run_times": {"this_property": ["Our DFT code, r²SCAN+rVV10 single point with Bader charges (12 atoms, 256 k-points): 21 s on 16 vCPUs (AMD EPYC)."]}}